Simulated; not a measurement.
{"formula": "BaMgPdSn2", "space_group": "P4/nmm", "property": "electric field gradients and quadrupole couplings", "method": {"name": "r²SCAN", "program": "our DFT code", "known_error": "In our tests on 74 crystals, 83 quadrupole couplings of various elements lay typically 10% from the measured ones, and within 25% four times in five, though small ones can be far off."}, "notes": ["The gradients are for atoms at rest. Vzz is the tensor's principal value of largest size. A coupling is the size of eQVzz/h, for the isotope's tabulated quadrupole moment Q (Stone, IAEA, INDC(NDS)-0833, 2021). A site's number counts its element's sites in the structure's order.", "Spin–orbit coupling is left out, which can move the gradients at and beside Sn. In our tests it moved some heavy elements' by next to nothing, and Bi's in Bi₂Se₃ by over half.", "The gradient at Pd is what is left of large parts that cancel. In our repeats of gradients over 0.3 × 10²¹ V/m² that passed our other checks, our DFT code's and VASP's sizes differed by over a quarter at 3 of 36 sites of Pd and 12 of 55 of Pt."], "caution": "Some of these results are doubtful; see the notes after them.", "structure": {"origin_choice": 2, "cell": {"a": 4.781, "c": 11.684}, "sites": [["Ba", "2c", 0.25, 0.25, 0.2625], ["Mg", "2a", 0.75, 0.25, 0], ["Pd", "2c", 0.25, 0.25, 0.615], ["Sn", "2b", 0.75, 0.25, 0.5], ["Sn", "2c", 0.25, 0.25, 0.8488]], "relaxed_in": "r²SCAN", "starting_structure": "a calculated one from the Open Quantum Materials Database"}, "values": {"sites": {"Ba": {"Vzz_1e21_V_per_m2": 7.05, "asymmetry": 0.0, "isotope": "137Ba", "quadrupole_coupling_size_MHz": 40.2, "highest_NQR_line_MHz": 20.1}, "Mg": {"Vzz_1e21_V_per_m2": -0.48, "asymmetry": 0.0, "Vzz_axis": "along c", "isotope": "25Mg", "quadrupole_coupling_size_MHz": 2.32, "highest_NQR_line_MHz": 0.697}, "Pd": {"Vzz_1e21_V_per_m2": -3.22, "asymmetry": 0.0, "isotope": "105Pd", "quadrupole_coupling_size_MHz": 51.4, "highest_NQR_line_MHz": 15.4}, "Sn1": {"Vzz_1e21_V_per_m2": -12.0, "asymmetry": 0.0}, "Sn2": {"Vzz_1e21_V_per_m2": 4.35, "asymmetry": 0.0}}}, "ground_state": {"method": "r²SCAN", "program": "our DFT code", "energy_above_hull_meV_per_atom": 25, "magnetic_order": "none"}, "notes_on_the_results": {"notes": ["At Ba, Pd, Sn1 and Sn2, a coarser mesh of k-points may change the gradient by up to a quarter, or by 0.04 × 10²¹ V/m² where it is small."]}, "run_times": {"this_property": ["Our DFT code, r²SCAN single point with electric field gradients, 2 runs (10 atoms): 10 s (726 k-points) and 14 s (1,440 k-points) on 16 vCPUs (AMD EPYC)."]}}